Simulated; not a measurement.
{"formula": "AgHgUBr6", "space_group": "P-31c", "property": "altermagnetism and spin splitting", "method": {"name": "r²SCAN+rVV10", "program": "dft", "known_error": "Its classing of a given order agreed with a second analysis for all 137 antiferromagnets in our tests, so it is as sure as the calculated order and structure."}, "notes": ["These values belong to the calculated collinear order, which may well not be the real one, and another order would have others.", "The values leave out spin–orbit coupling.", "The remaining notes are on the crystal's structure and ground state.", "A partly filled 5f shell has several states in r²SCAN, and a calculation can end in one that is up to 0.1 eV per atom above the lowest, with another gap and another ranking of the magnetic orders.", "The moments on uranium are the spins alone, without the orbital moment, which opposes the spin and is usually as large or larger. The real moments on uranium, and their order, may be quite different, or they may vanish.", "r²SCAN puts the filled 5f levels of uranium too high and the empty ones too low, so the real gap may be much wider than r²SCAN's, as it was by 1.5 to 2 eV in our tests of three dioxides.", "r²SCAN+rVV10 can choose the wrong magnetic order, or give one to a crystal that really has none."], "caution": "The crystal's structure or ground state is in some doubt; see the notes after the results.", "structure": {"cell": {"a": 7.004, "c": 13.062}, "sites": [["Ag", "2c", "1/3", "2/3", 0.25], ["Hg", "2b", 0, 0, 0], ["U", "2d", "2/3", "1/3", 0.25], ["Br", "12i", -0.0048, 0.3368, 0.622]], "relaxed_in": "r²SCAN+rVV10", "starting_structure": "a calculated one from the Alexandria database"}, "values": {"is_altermagnet": false, "largest_spin_moment_within_a_sphere_μB": 2.55}, "ground_state": {"method": "r²SCAN+rVV10", "program": "dft", "energy_above_hull_meV_per_atom": 98, "magnetic_order": "antiferromagnetic"}, "notes_on_the_results": {"notes": ["In the calculated order, spins are opposed in 2/3 of the U–U pairs at 7.00 Å and in half at 7.68 Å. The real crystal's pattern can be another.", "It isn't an altermagnet, since a translation takes one spin's atoms to the other's, which makes the two spins' bands the same at every k-point. None of the orders that were searched is one.", "The remaining notes are on the crystal's structure and ground state.", "The crystal's relaxation moved far from the starting structure.", "The crystal's strongest bonds, judged by their lengths, formed layers before its relaxation, and now form a three-dimensional network."]}}